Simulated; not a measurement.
{"formula": "Mg2SeS", "space_group": "P-4m2", "property": "Seebeck coefficient against doping and temperature", "of": {"carriers": "holes"}, "method": {"name": "Boltzmann equation at a constant relaxation time, on r²SCAN's bands with spin–orbit coupling", "program": "The DFT code and BoltzTraP2 26.3.1", "known_error": "In our only tests with gaps over 1 eV in r²SCAN, on three oxides and TiCoSb, whose gaps reach 2.2 eV, it fell short of all 14 measured coefficients, typically by a third."}, "notes": ["BoltzTraP2 interpolated the bands from 276 k-points that symmetry leaves distinct, and misses further points near the edges by about 1 meV.", "Each mass is that of one parabolic band with as many holes and the same conductivity or Seebeck coefficient.", "The values without an axis are for grains of all orientations side by side.", "While one sign of carrier conducts, the coefficient depends on how the relaxation time changes with energy, and not on its length. The second set of values has scattering in proportion to the density of states, which in doped crystals missed measurements by more, nearly always falling short, and sometimes had the wrong sign.", "Doping only moves the Fermi level in the static crystal's bands, which is crude at 10²¹ per cm³. Phonon drag and polarons are left out, and whether the crystal can be so doped or so heated isn't calculated.", "The remaining notes are on the crystal's structure and ground state.", "The gap in r²SCAN is typically 20 to 30% too narrow, by our tests."], "caution": "Some of these results are doubtful; see the notes after them.", "values": {"net_doping_per_cm3": [1e+18, 1e+19, 1e+20, 1e+21], "seebeck_coefficient_microvolt_per_K": {"300 K": [613, 420, 254, 136], "600 K": [772, 574, 379, 198], "900 K": [823, 624, 427, 233]}, "seebeck_coefficient_with_scattering_by_density_of_states_microvolt_per_K": {"300 K": [450, 257, 104, 53], "600 K": [626, 429, 243, 120], "900 K": [727, 529, 336, 174]}, "seebeck_coefficient_by_axis_microvolt_per_K": {"a": {"300 K": [614, 421, 258, 143], "600 K": [779, 581, 386, 204], "900 K": [827, 629, 431, 236]}, "c": {"300 K": [610, 415, 239, 102], "600 K": [738, 540, 345, 166], "900 K": [797, 599, 402, 213]}}, "conductivity_over_relaxation_time_1e18_per_ohm_m_s": {"300 K": [0.019, 0.19, 1.8, 17], "600 K": [0.017, 0.17, 1.7, 16], "900 K": [0.015, 0.15, 1.5, 15]}, "conductivity_over_relaxation_time_by_axis_1e18_per_ohm_m_s": {"a": {"300 K": [0.023, 0.23, 2.1, 21], "600 K": [0.021, 0.21, 2.1, 21], "900 K": [0.019, 0.19, 1.9, 19]}, "c": {"300 K": [0.012, 0.11, 1.1, 8.8], "600 K": [0.0083, 0.083, 0.81, 7.0], "900 K": [0.0065, 0.065, 0.64, 5.8]}}, "fermi_level_below_the_valence_band_top_eV": {"300 K": [-0.1, -0.04, 0.03, 0.13], "600 K": [-0.29, -0.17, -0.05, 0.09], "900 K": [-0.51, -0.33, -0.15, 0.04]}, "conductivity_mass_in_electron_masses": {"300 K": [1.5, 1.5, 1.6, 1.6], "600 K": [1.7, 1.7, 1.7, 1.8], "900 K": [1.9, 1.9, 1.9, 1.9]}, "seebeck_mass_in_electron_masses": {"300 K": [2.5, 2.6, 3.3, 5.3], "600 K": [4.3, 4.3, 4.4, 4.7], "900 K": [4.3, 4.3, 4.3, 4.2]}, "highest_power_factor_over_relaxation_time_1e10_W_per_m_K2_s": {"300 K": 32, "600 K": 63, "900 K": 79}, "doping_at_that_power_factor_per_cm3": {"300 K": 1e+21, "600 K": 1e+21, "900 K": 1e+21}, "seebeck_coefficient_at_that_power_factor_microvolt_per_K": {"300 K": 136, "600 K": 198, "900 K": 233}, "gap_of_these_bands_eV": 3.38}, "structure": {"cell": {"a": 4.106, "c": 5.797}, "sites": [["Mg", "2g", 0, 0.5, 0.2627], ["Se", "1a", 0, 0, 0], ["S", "1c", 0.5, 0.5, 0.5]], "relaxed_in": "r²SCAN", "starting_structure": "a calculated one from the Materials Project"}, "ground_state": {"method": "r²SCAN", "program": "dft", "energy_above_hull_meV_per_atom": 26, "magnetic_order": "none"}, "notes_on_the_results": {"notes": ["The bands have a gap of 3.38 eV, against a gap of 3.47 eV without spin–orbit coupling.", "Within 0.3 eV of their top, the valence bands have maxima at Γ (one valley), at Γ (one valley, 0.08 eV lower) and at R (2 valleys, 0.14 eV lower). Valleys with a barrier of under 15 meV between them count as one.", "The highest power factor is sought among the dopings of 10¹⁷ to 10²¹ per cm³ that give the coefficient the carriers' own sign, and leave the Fermi level within 0.5 eV of the gap. At 300, 600 and 900 K it is still rising at one of those limits."]}, "run_times": {"this_property": ["r²SCAN+SOC single point with band energies (4 atoms, 96 k-points, bands at 50 k-points): 12 s on 4 vCPUs (AMD EPYC).", "r²SCAN+SOC single point with band energies, 2 runs (4 atoms, 96 k-points): 8 s (bands at 136 k-points) and 8 s (bands at 118 k-points) on 16 vCPUs (AMD EPYC).", "BoltzTraP2, band interpolation and Boltzmann transport (4 atoms, 12 bands, 276 irreducible k-points): 11 s on 4 vCPUs (AMD EPYC).", "BoltzTraP2, band interpolation and search for valleys (4 atoms, 12 bands, 276 irreducible k-points): 5 s on 4 vCPUs (AMD EPYC).", "Together these used 6.1 vCPU-minutes."]}}